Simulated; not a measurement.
{"formula": "Ba2PbThO6", "space_group": "P2_1/c", "property": "relaxed structure and formation energy", "method": {"name": "r²SCAN", "program": "our DFT code", "known_error": "On oxides and halides in our tests, it missed measured formation enthalpies by 0.07 eV per atom and volumes by 1% on average. Its competing phases and elements may have used any of our builds. Put on one zero, their energies agreed within 0.13 meV per atom in nine of ten, but about one magnetic run in fifty ended in another state."}, "notes": ["A learned potential took the relaxation's first steps, and DFT finished it. No distortion of lower symmetry was looked for, except any that an order of spins or orbitals brings, so the crystal may be unstable against one.", "The values with spin–orbit coupling rest on a further run, with no atom moved. All the others leave it out. In our tests on ThN and ThTe, the coupling raised the formation energy by 0.01 eV per atom in our DFT code, but by 0.06 and 0.03 in VASP.", "The hull is built from a list of measured and predicted phases of these elements, in the same method. Most of those were relaxed by a learned potential and then loosely by DFT, which in a few left the potential's cell as it was.", "In our tests the cohesive energies of Th to Cm missed by up to 1 eV per atom.", "Without spin–orbit coupling, which lowers free atoms of Tl, Pb, Bi and Po, the cohesive energy is too high.", "A label such as O1 counts that element's sites, in the structure's order.", "Through its 9 O, Ba shares faces with 1 Pb and 1 Th, edges with 6 Ba, 3 Pb and 3 Th, and corners with 6 Ba. Through its 6 O, Pb shares faces with 2 Ba, edges with 6 Ba, and corners with 6 Th. Through its 6 O, Th shares faces with 2 Ba, edges with 6 Ba, and corners with 6 Pb.", "The formation energy is relative to bcc Ba, fcc Pb, fcc Th and O₂ molecules.", "Thorium has no stable isotope, so this crystal is radioactive.", "The gap in r²SCAN is typically 20 to 30% too narrow, by our tests.", "With spin–orbit coupling a gap in r²SCAN is usually too narrow, so it needn't be nearer the real one than the gap without."], "values": {"formation_energy_eV_per_atom": -2.788, "energy_above_hull_meV_per_atom": 22, "cohesive_energy_eV_per_atom": 5.78, "band_gap_eV": 2.71, "gap_is_direct": false, "least_direct_gap_eV": 3.26, "density_g_per_cm3": 7.9, "volume_Å3_per_atom": 17.02, "magnetic_order": "none", "formation_energy_with_spin_orbit_eV_per_atom": -2.765, "band_gap_with_spin_orbit_eV": 2.48, "least_direct_gap_with_spin_orbit_eV": 3.22, "dimensions_of_bonding": 3, "is_polar": false, "nearest_neighbours_Å": {"Pb–O": 2.19, "Th–O": 2.29, "Ba–O": 2.72}, "neighbours": {"Ba": "9 O at 2.72 to 3.34 Å [3 more O at 3.53 to 3.60 Å]", "Pb": "6 O at 2.19 Å [PbO₆ octahedron]", "Th": "6 O at 2.29 Å [ThO₆ octahedron]", "O1": "1 Pb at 2.19 Å, 1 Th at 2.29 Å and 3 Ba (1 at 2.75, 1 at 2.98 and 1 at 3.16 Å)", "O2": "1 Pb at 2.19 Å, 1 Th at 2.29 Å and 3 Ba (1 at 2.76, 1 at 2.95 and 1 at 3.21 Å)", "O3": "1 Pb at 2.19 Å, 1 Th at 2.29 Å and 3 Ba (1 at 2.72, 1 at 2.95 and 1 at 3.34 Å)"}, "shortest_distances_of_other_pairs_Å": {"Ba–Pb": 3.7, "Ba–Th": 3.72}, "lowest_mixture_of_other_formulas": [{"formula": "Ba2PbO4", "space_group": "I4/mmm", "share_of_atoms": 0.7, "formation_energy_eV_per_atom": -2.217, "structure_is_from": "the Materials Project"}, {"formula": "ThO2", "space_group": "Fm-3m", "share_of_atoms": 0.3, "formation_energy_eV_per_atom": -4.194, "structure_is_from": "the Materials Project"}], "energy_above_that_mixture_meV_per_atom": 22}, "structure": {"cell": {"a": 6.233, "b": 6.219, "c": 10.745, "beta": 125.2}, "sites": [["Ba", "4e", 0.2424, 0.0192, 0.7488], ["Pb", "2a", 0, 0, 0], ["Th", "2d", 0.5, 0, 0.5], ["O", "4e", 0.18, 0.2294, 0.4617], ["O", "4e", 0.2294, 0.7203, 0.4611], ["O", "4e", 0.316, 0.0129, 0.244]], "relaxed_in": "r²SCAN", "before_relaxation": {"source": "a calculated one from the Alexandria database", "space_group": "P2_1/c", "cell": {"a": 6.288, "b": 6.284, "c": 10.855, "beta": 125.18}, "sites": [["Ba", "4e", 0.2422, 0.0214, 0.7489], ["Pb", "2a", 0, 0, 0], ["Th", "2d", 0.5, 0, 0.5], ["O", "4e", 0.1813, 0.2272, 0.462], ["O", "4e", 0.2326, 0.721, 0.4616], ["O", "4e", 0.3167, 0.0145, 0.2457]]}}, "notes_on_the_results": {"notes": ["Another structure of this formula, one built by analogy with a form of Ba₂PbCeO₆, in space group R-3, lies 1 meV per atom above the crystal, which counts as a tie, and has nearly the same volume.", "No moments survive from a start with parallel spins.", "The band gap is indirect, from the zone-boundary point k = (0, 0.5, 0.5) to Γ. The least direct gap lies at Γ. Here k is in the reciprocal axes of the conventional cell."]}, "run_times": {"relaxation_and_ground_state": ["The learned potential PET-MAD, first guess at the structure, which DFT may not use (20 atoms): 10 s on 4 vCPUs (AMD EPYC).", "Our DFT code, r²SCAN single point, 2 runs (20 atoms): 16 s (24 k-points) and 57 s (36 k-points, spin-polarised) on 4 vCPUs (Intel Xeon).", "Our DFT code, r²SCAN single point (20 atoms, 120 k-points): 17 s on 16 vCPUs (Intel Xeon).", "Our DFT code, r²SCAN relaxation (20 atoms, 36 k-points, 5 steps): 18 s on 16 vCPUs (Intel Xeon).", "Our DFT code, r²SCAN single point with band energies, 2 runs (20 atoms, 36 k-points): 21 s (bands at 53 k-points) and 32 s (bands at 84 k-points) on 16 vCPUs (Intel Xeon).", "Our DFT code, r²SCAN single point with band energies (20 atoms, 36 k-points, bands at 9 k-points): 33 s on 4 vCPUs (Intel Xeon).", "Our DFT code, r²SCAN+SOC single point with band energies, 2 runs (20 atoms, 24 k-points): 16 s (bands at 12 k-points) and 31 s (with a search for the band edges over many further k-points) on 16 vCPUs (Intel Xeon).", "Together these used 44 vCPU-minutes."]}}